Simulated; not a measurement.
{"formula": "MgTa4Rh5", "space_group": "P4/mmm", "property": "Bader charges", "method": {"name": "r²SCAN, with Bader's analysis of the density", "program": "our DFT code", "known_error": "In our tests on over 100 crystals, our DFT code's and VASP's mean charges of an element differed by 0.01 e in the median, and by about 0.3 e at most, in perchlorates, where our DFT code's match a calculation with all the electrons."}, "notes": ["Sites are numbered by element in the order of the structure's list, and are given only where an element's atoms differ by 0.05 e or more.", "A Bader charge is not an oxidation state: in a salt it's usually smaller, and in an alloy it also counts how the atoms share the space.", "Our own script averages the atoms' charges, and gives any maximum of the density on a bond between two like atoms of a non-metal or metalloid to those atoms.", "Electrons between the atoms, as in an electride, count as an atom's unless the density has a maximum there.", "The values leave out spin–orbit coupling."], "values": {"mean_charges_e": {"Mg": 1.57, "Ta": 1.16, "Rh": -1.24}, "charges_of_unlike_sites_e": {"Ta1": 1.21, "Ta2": 1.11, "Rh1": -1.12, "Rh2": -1.44, "Rh3": -1.11}, "mean_basin_volumes_Å3": {"Mg": 5.2, "Ta": 13.7, "Rh": 19.0}}, "structure": {"cell": {"a": 2.91, "c": 18.323}, "sites": [["Mg", "1a", 0, 0, 0], ["Ta", "2g", 0, 0, 0.1918], ["Ta", "2g", 0, 0, 0.3976], ["Rh", "1d", 0.5, 0.5, 0.5], ["Rh", "2h", 0.5, 0.5, 0.0975], ["Rh", "2h", 0.5, 0.5, 0.2947]], "relaxed_in": "r²SCAN", "starting_structure": "a calculated one from the Alexandria database"}, "ground_state": {"method": "r²SCAN", "program": "our DFT code", "energy_above_hull_meV_per_atom": 52, "magnetic_order": "none"}, "run_times": {"this_property": ["Our DFT code, r²SCAN single point with Bader charges (10 atoms, 576 k-points): 24 s on 4 vCPUs (AMD EPYC)."]}}